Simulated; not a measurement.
{"formula": "GaAl3P4", "space_group": "P-43m", "property": "point defect", "of": {"defect": "Mg on Al's site"}, "method": {"name": "HSE06 supercell at one k-point, with the atoms relaxed from where r²SCAN left them after a search in PBEsol, and corrected for its size", "program": "VASP 6.6.1, with our DFT code for the band gap and the permittivities, and pydefect 0.10.1 for the correction", "known_error": "Only two deep acceptors' levels were checked, which were 0.06 and 0.13 eV deeper than measured; it binds localised holes less deeply than our study in r²SCAN, by up to 2 eV in the widest gaps; those tests had no relaxation in the hybrid."}, "notes": ["Only the nearest neighbours are listed, so longer bonds may be left out.", "A shallow level's depth isn't the hybrid's own, since the model takes its mass and permittivity from the study in r²SCAN.", "The remaining notes are on the crystal's structure and ground state.", "The gap in r²SCAN is typically 20 to 30% too narrow, by our tests."], "caution": "Some of these results are doubtful; see the notes after them.", "values": {"host_band_gap_eV": 2.31, "stable_charges": [0, -1], "further_charges_may_be_stable": true, "transition_levels": [{"charges": "0/-1", "above_valence_band_eV": 0.12, "below_conduction_band_eV": 2.19, "kind": "shallow acceptor"}]}, "structure": {"cell": {"a": 5.474}, "sites": [["Ga", "1a", 0, 0, 0], ["Al", "3c", 0, 0.5, 0.5], ["P", "4e", 0.2502, 0.2502, 0.2502]], "relaxed_in": "r²SCAN", "starting_structure": "an ordered model of a disordered alloy, made by putting other elements into a structure from the Materials Project or the Crystallography Open Database and relaxing it with the learned potential PET-OMat"}, "ground_state": {"method": "r²SCAN", "program": "our DFT code", "energy_above_hull_meV_per_atom": 3, "magnetic_order": "none"}, "notes_on_the_results": {"notes": ["Charges from +3 to −1 were calculated, in a supercell of 48 atoms whose images lie 9.5 Å apart. There, at one mean-value k-point, away from Γ, VASP relaxed 15 defect structures with PBEsol, and then, with r²SCAN, the best at each charge that the defect held. A relaxation stops, often at its first step in the second functional, once it is predicted to gain under 4 meV more in the first or 8 meV in the second, and that gain is counted. One that runs out of steps may have up to 50 meV left. The size correction (after Kumagai and Oba) uses a static permittivity of 10.0.", "VASP then relaxed the perfect cell and six of the defect's structures in HSE06, on the same lattice. The perfect cell's atoms hardly moved. The valence-band top is the perfect cell's highest level, moved by r²SCAN's step from its k-point to the true top, and the gap of 2.3 eV is HSE06's by our DFT code.", "With r²SCAN, VASP also ran the states that are stable or nearly so in a larger supercell, of 96 atoms whose images lie 13.4 Å apart, but at a charge of 0, a carrier that was held in the first cell didn't stay localised there. So they all keep the first cell's energies, of which that state's is less sure than usual.", "As the Fermi level rises through the gap, the defect's charge goes from 0 to −1. (0/−1) is shallow: no deeper state of its hole was found, and a hydrogen-like model with a calculated band mass of 0.87 free-electron masses binds it by roughly 0.12 eV. No positive state was found to be stable in the gap (but no starting structure put a second hole into the first one's distortion).", "Counting from the valence-band top, the study from r²SCAN's energies, in the same gap, has (0/−1) at 0.18 eV. That study's energy at a charge of 0 isn't plain r²SCAN's, whose self-interaction tends to spread a carrier. The trapped hole's energy is taken from its orbital, as calculated in the same structure without that carrier. Not all of that study's levels are settled.", "At a charge of −1, it has 4 P at 2.47 Å, where Al had 4 P at 2.37 Å.", "At a charge of +1 it can rearrange, but the best such structure that was found misses being stable by 0.64 eV where it comes nearest: it has 4 P at 2.39 to 2.49 Å, where Al had 4 P at 2.37 Å, and lies 0.5 Å off the site, and 2 P atoms have moved 0.8 Å off their sites.", "The defect's own relaxation in HSE06 gained 0.78 eV at +3, 0.02 eV at +1, 0.01 eV at 0 and 0.00 eV at −1.", "These further numbers aren't settled. Another state at a charge of 0 isn't counted, since a carrier has a wide orbital, which in so small a cell gains too much by exchange with itself. A state at a charge of +2 isn't counted, since a carrier is held only weakly or loosely, and a distortion that wasn't calculated might trap it. If they are counted, then by HSE06's own states, at +3, +2, +1, 0 and −1, (0/−1) lies 0.11 eV above the valence-band top, and the uncounted state at a charge of +2 misses being stable by 1.12 eV. The energy of so spread a hole depends on the cell. At its one k-point, the perfect crystal's highest filled level lies 0.48 eV below the valence-band top, and the hole gains up to 0.13 eV by exchange with itself."]}, "run_times": {"this_property": ["Our DFT code, r²SCAN single point (8 atoms, 54 k-points): 3 s on 4 vCPUs (AMD EPYC 9R45).", "Our DFT code, HSE06 single point with band energies (8 atoms, 54 k-points, bands at 1 k-point): 11 s on 16 vCPUs (AMD EPYC).", "Our DFT code, r²SCAN single point with band energies (8 atoms, 108 k-points, bands at 4 k-points): 4 s on 4 vCPUs (AMD EPYC).", "Our DFT code, r²SCAN DFPT Γ-point phonons, permittivity and Born charges with their ground state (8 atoms, 5×5×5 k-mesh, 5×5×5 k-mesh for the density and further k-points of its own for the field's response): 39 s on 4 vCPUs (Intel Xeon 6975P-C).", "pydefect, finite-size charge corrections, 24 runs: 2 to 3 s each on 4 vCPUs (AMD EPYC), summing to 49 s.", "Its runs, timed or not, include those on the perfect crystal, and the semilocal search for the defect's structures."]}}